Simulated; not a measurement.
{"formula": "Sm3CoAlS7", "space_group": "P6_3", "property": "lattice thermal conductivity", "of": {"temperature_K": 300}, "method": {"name": "harmonic phonons by finite displacements in r²SCAN", "program": "Our DFT code for the forces and phonopy 4.13 for the interpolation, with our own scripts for the force constants and sums"}, "notes": ["Its magnetic state has less symmetry than its space group, as has any distortion that comes with it, which can split modes, and where it makes two kinds of one named point, the softer is listed.", "Our tests of these vibrations against measurement had no crystal with a partly filled 4f shell in the core.", "The remaining notes are on the crystal's structure and ground state.", "Sm is calculated as trivalent, with its 4f electrons held in the core, so their moment and levels are left out. Its PAW file is pslibrary's, regenerated with an added f projector that was set by agreement with VASP.", "Sm's empty 4f level may really lie below the conduction band, and narrow the gap.", "r²SCAN can choose the wrong magnetic order, or give one to a crystal that really has none."], "caution": "Some of these results are doubtful; see the notes after them.", "values": {"conductivity_W_per_m_K": null}, "structure": {"cell": {"a": 9.764, "c": 6.179}, "sites": [["Sm", "6c", 0.1548, 0.3769, 0], ["Co", "2a", 0, 0, 0.3199], ["Al", "2b", "1/3", "2/3", 0.4243], ["S", "2b", "1/3", "2/3", 0.7845], ["S", "6c", 0.0988, 0.2323, 0.5857], ["S", "6c", 0.0928, 0.5698, 0.2755]], "relaxed_in": "r²SCAN", "starting_structure": "a calculated one from the Materials Project"}, "ground_state": {"method": "r²SCAN", "program": "our DFT code", "energy_above_hull_meV_per_atom": 16, "magnetic_order_without_4f_moments": "antiferromagnetic", "kind_of_order_is_decided_in_this_method": false}, "notes_on_the_results": {"notes": ["No conductivity was calculated, since the Boltzmann equation needs every phonon to be real.", "Harmonic force constants are symmetric, but those from this crystal's frozen waves depart from that by up to 1.1 eV/Å², where under 0.01 is usual. So the waves' forces are unsound, perhaps because the electrons didn't keep one state as the atoms moved, and they don't show whether the crystal would distort. None of the spectrum's numbers counts as a value.", "There are imaginary modes at 4 of the 8 wavevectors that were calculated. The lowest calculated mode is 393i cm⁻¹ at M. It has 44% of its kinetic energy on Co, 42% on S and 14% on Sm. Co moves furthest.", "In a magnet with a gap, an imaginary mode of over half the spectrum's highest frequency may mean that the electrons' calculated state is itself unstable, or nearly so, to another order of charges or orbitals. Its size may then be far off, and it needn't show that the real crystal distorts.", "The remaining notes are on the crystal's structure and ground state.", "In its magnetic order, a distortion shifts atoms by up to 0.02 Å, which is averaged out in the structure that is given.", "Without a U, the gap in r²SCAN of a compound with moments on an open d shell can be several times too narrow."], "on_the_method": {"known_error": "This calculation's forces are unsound, so the errors that the method had in our tests don't apply to it."}}, "run_times": {"this_property": ["Our DFT code, r²SCAN single point, 325 runs (spin-polarised): from 4.1 min (48 atoms, 64 k-points) to 33 min (96 atoms, 32 k-points) on 16 vCPUs, summing to 81 h.", "Our DFT code, PBEsol+U single point, 4 runs (48 atoms, 12 k-points, spin-polarised): 8.3 to 13 min each on 16 vCPUs (AMD EPYC), summing to 43 min.", "Our DFT code, PBEsol+U search for the lowest filling of the orbitals (48 atoms, 4 k-points, spin-polarised, light settings): 5.5 min on 4 vCPUs (AMD EPYC).", "Our DFT code, PBEsol+U search for the lowest filling of the orbitals (48 atoms, 4 k-points, spin-polarised, light settings): 6.2 min on 16 vCPUs (AMD EPYC).", "Our DFT code, PBEsol+U relaxation, 4 runs (48 atoms, spin-polarised): from 8.6 min (12 k-points, 7 steps) to 37 min (20 k-points, 12 steps) on 16 vCPUs, summing to 70 min.", "Our DFT code, PBEsol+U single point with band energies, 2 runs (48 atoms, 40 k-points, spin-polarised): 5.8 min (bands at 16 k-points) and 10 min (bands at 44 k-points) on 16 vCPUs (AMD EPYC).", "Our DFT code, PBEsol+U DFPT permittivity and Born charges with their ground state (48 atoms, 24 k-points, spin-polarised): 2.4 h on 32 vCPUs (Intel Xeon).", "phonopy, phonon spectrum and thermal properties from given force constants (24 atoms): 3 s on 4 vCPUs (AMD EPYC).", "phonopy, phonon density of states from given force constants (24 atoms): 2 s on 4 vCPUs (AMD EPYC).", "Together these used 1403 vCPU-hours."]}}